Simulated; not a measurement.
{"formula": "Fr5Rb3F8", "space_group": "R-3m", "property": "electric field gradients and quadrupole couplings", "method": {"name": "r²SCAN", "program": "dft", "known_error": "In our tests on 74 crystals, 83 quadrupole couplings of various elements lay typically 10% from the measured ones, and within 25% four times in five, though small ones can be far off."}, "notes": ["The gradients are for atoms at rest. Vzz is the tensor's principal value of largest size. A coupling is the size of eQVzz/h, for the isotope's tabulated quadrupole moment Q (Stone, IAEA, INDC(NDS)-0833, 2021). A site's number counts its element's sites in the structure's order.", "We haven't compared a gradient at Fr1, Fr2 and Fr3 with measurement, so the known error doesn't cover it.", "The values leave out spin–orbit coupling.", "The remaining notes are on the crystal's structure and ground state.", "Nearly all the compounds of Fr from which the hull is built are copies of like elements' compounds, so a missing competing phase is likelier than usual.", "The gap of a halide in r²SCAN is typically 25 to 35% too narrow, by our tests.", "With spin–orbit coupling a gap in r²SCAN is usually too narrow, so it needn't be nearer the real one than the gap without."], "caution": "Some of these results are doubtful; see the notes after them.", "values": {"sites": {"Fr1": {"Vzz_1e21_V_per_m2": 13.6, "asymmetry": 0.0}, "Fr2": {"Vzz_1e21_V_per_m2": -14.3, "asymmetry": 0.0}, "Fr3": {"Vzz_1e21_V_per_m2": -8.15, "asymmetry": 0.92}, "Rb": {"Vzz_1e21_V_per_m2": 2.04, "asymmetry": 0.87, "Vzz_axis": "at 64° to its shortest bond (to F)", "isotope": "87Rb", "quadrupole_coupling_size_MHz": 6.59, "highest_NQR_line_MHz": 3.69}, "F1": {"Vzz_1e21_V_per_m2": -0.071, "asymmetry": 0.0}, "F2": {"Vzz_1e21_V_per_m2": -0.92, "asymmetry": 0.07}}}, "structure": {"cell": {"a": 8.45, "c": 20.709}, "sites": [["Fr", "3a", 0, 0, 0], ["Fr", "3b", 0, 0, 0.5], ["Fr", "9d", 0.5, 0, 0.5], ["Rb", "9e", 0.5, 0, 0], ["F", "6c", 0, 0, 0.2569], ["F", "18h", 0.1613, 0.8387, 0.5887]], "relaxed_in": "r²SCAN", "starting_structure": "a guess, made by putting other elements into another crystal's structure, with its cell estimated from like compounds, by learned potentials and a fit to DFT's volumes"}, "ground_state": {"method": "r²SCAN", "program": "dft", "energy_above_hull_meV_per_atom": 15, "magnetic_order": "none"}, "notes_on_the_results": {"notes": ["Where the asymmetry is near 1, Vzz's sign and axis say little."]}, "run_times": {"this_property": ["r²SCAN single point with electric field gradients (16 atoms, 98 k-points): 31 s on 4 vCPUs (Intel Xeon)."]}}